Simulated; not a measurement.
{"series": "Capture at the (+1/0) level of interstitials in α-quartz SiO₂", "what_changes": "the atom that is put in", "about": "These values are gathered from the members' own records, and the series may have further members that aren't given here. A pair of members is compared in the methods that have both. The methods disagree on it if two put it in opposite orders, each by more than any stated margin, and it's otherwise too close to tell if one is within that margin. Signs are counted likewise. A percentage is null where the mean size is within the margin. Agreement between methods doesn't show that they're right.", "quantities": [{"quantity": "the level above the valence band, in eV", "methods_and_checks": ["DFT, in supercells of 120 to 224 sites, with the screened hybrid HSE06, r²SCAN with 1/ε∞ of exact exchange (DD-r²SCAN), the middle-range hybrid HISS and plain r²SCAN. Each has its own band edges and its own curves, along the line between the two charges' minima. A small v is a vacancy. HSE06's levels passed their lab check, missing 55 measured ones, mostly in Si, Ge and GaN, by 0.13 eV on average (10% of the gap), while HISS's and r²SCAN's failed it. HSE06's differences within a host missed by 0.14 eV, nearly their own mean size, its only three in oxides were about 0.4 eV too shallow, and no gate oxide or silicon nitride was checked."], "members": [{"member": "H_i", "note": "0 is never the stable charge. Its own record has further notes.", "HSE06": 5.58, "DD-r²SCAN": 7.14, "HISS": 6.27, "r²SCAN": 4.54}, {"member": "Li_i", "note": "0 is never the stable charge. Its own record has further notes.", "HSE06": 7.45, "DD-r²SCAN": 9.26, "HISS": 8.34, "r²SCAN": 6.48}, {"member": "C_i", "note": "+1 is never the stable charge. Its own record has further notes. The search for starts, in HSE06 or r²SCAN, met a state well under its own lowest C_i(+1), at this charge or another, in which the host had rearranged further or another defect had formed. That state wasn't taken as a start.", "HSE06": 2.55, "DD-r²SCAN": 4.25, "HISS": 3.16, "r²SCAN": 1.8}, {"member": "N_i", "note": "Its own record has further notes.", "DD-r²SCAN": 3.75, "HISS": 2.87, "r²SCAN": 1.44}, {"member": "O_i", "note": "Its own record has further notes.", "HSE06": 1.11, "DD-r²SCAN": 2.71, "HISS": 1.68}, {"member": "Na_i", "note": "0 is never the stable charge. Its own record has further notes.", "HSE06": 7.41, "DD-r²SCAN": 9.24, "HISS": 8.3, "r²SCAN": 6.41}, {"member": "K_i", "note": "0 is never the stable charge. Its own record has further notes.", "HSE06": 7.48, "DD-r²SCAN": 9.32, "HISS": 8.38, "r²SCAN": 6.51}, {"member": "Cu_i", "note": "0 is never the stable charge. Its own record has further notes.", "HSE06": 6.5, "DD-r²SCAN": 8.44, "HISS": 7.47, "r²SCAN": 5.47}, {"member": "Ag_i", "note": "0 is never the stable charge. Its own record has further notes.", "HSE06": 6.18, "DD-r²SCAN": 8.12, "HISS": 7.15, "r²SCAN": 5.18}, {"member": "Ir_i", "note": "Its own record has further notes.", "HSE06": 4.02, "DD-r²SCAN": 6.15, "HISS": 5.06, "r²SCAN": 3.02}, {"member": "Pt_i", "note": "Its own record has further notes.", "HSE06": 3.61, "DD-r²SCAN": 5.62, "HISS": 4.59, "r²SCAN": 2.61}, {"member": "Au_i", "note": "0 is never the stable charge. Its own record has further notes.", "HSE06": 5.16, "DD-r²SCAN": 6.96, "HISS": 6.05, "r²SCAN": 4.18}]}, {"quantity": "the mean of the two charges' relaxation energies, in eV", "methods_and_checks": ["DFT, in supercells of 120 to 224 sites, with the screened hybrid HSE06, r²SCAN with 1/ε∞ of exact exchange (DD-r²SCAN), the middle-range hybrid HISS and plain r²SCAN. Each has its own band edges and its own curves, along the line between the two charges' minima. A small v is a vacancy. These missed their lab check: 20 in HSE06, mostly in GaN, were too large by 0.17 eV on average (53% of their mean), as an offset and not a factor, though changes within a host were good to 28%."], "members": [{"member": "H_i", "note": "0 is never the stable charge. Its own record has further notes. HSE06's, DD-r²SCAN's, HISS's and r²SCAN's rest on an extended curve.", "HSE06": 4.73, "DD-r²SCAN": 5.08, "HISS": 4.95, "r²SCAN": 4.4}, {"member": "Li_i", "note": "0 is never the stable charge. Its own record has further notes. HSE06's, DD-r²SCAN's, HISS's and r²SCAN's rest on an extended curve."}, {"member": "C_i", "note": "+1 is never the stable charge. Its own record has further notes.", "HSE06": 1.25, "DD-r²SCAN": 1.34, "HISS": 1.34, "r²SCAN": 1.18}, {"member": "N_i", "note": "Its own record has further notes.", "HSE06": 1.58, "HISS": 1.71, "r²SCAN": 1.38}, {"member": "O_i", "note": "Its own record has further notes. HSE06's and r²SCAN's rest on an extended curve.", "HSE06": 1.78, "DD-r²SCAN": 1.99}, {"member": "Na_i", "note": "0 is never the stable charge. Its own record has further notes. HSE06's, DD-r²SCAN's, HISS's and r²SCAN's rest on an extended curve."}, {"member": "K_i", "note": "0 is never the stable charge. Its own record has further notes. HSE06's, DD-r²SCAN's, HISS's and r²SCAN's rest on an extended curve."}, {"member": "Cu_i", "note": "0 is never the stable charge. Its own record has further notes. HSE06's and r²SCAN's rest on an extended curve. In DD-r²SCAN and HISS the relaxation energy of Cu_i(0) is from a calculated point that the curves leave out, where the carrier has partly spread.", "DD-r²SCAN": 2.34, "HISS": 2.29}, {"member": "Ag_i", "note": "0 is never the stable charge. Its own record has further notes. HSE06's and r²SCAN's rest on an extended curve.", "HSE06": 1.81, "DD-r²SCAN": 2.01, "HISS": 1.96, "r²SCAN": 1.76}, {"member": "Ir_i", "note": "Its own record has further notes.", "HSE06": 1.88, "DD-r²SCAN": 2.04, "r²SCAN": 1.79}, {"member": "Pt_i", "note": "Its own record has further notes.", "HSE06": 1.64, "DD-r²SCAN": 1.8, "HISS": 1.74}, {"member": "Au_i", "note": "0 is never the stable charge. Its own record has further notes.", "HSE06": 1.85, "DD-r²SCAN": 1.94, "HISS": 1.96, "r²SCAN": 1.8}]}, {"quantity": "the classical barrier to capturing an electron, in eV, where the level is in the gap and the curves give one under 2.5", "methods_and_checks": ["DFT, in supercells of 120 to 224 sites, with the screened hybrid HSE06, r²SCAN with 1/ε∞ of exact exchange (DD-r²SCAN), the middle-range hybrid HISS and plain r²SCAN. Each has its own band edges and its own curves, along the line between the two charges' minima. A small v is a vacancy. These missed their lab check: half of 16 in HSE06 were 0.12 to 2.3 eV where the measured activation energy is under 0.09, so a high one doesn't show that the real capture is slow."], "members": [{"member": "H_i", "note": "0 is never the stable charge. Its own record has further notes. HSE06's is 0.2 to 0.4, by where the extension begins. DD-r²SCAN's, HISS's and r²SCAN's rest on an extended curve."}, {"member": "Li_i", "note": "0 is never the stable charge. Its own record has further notes. HSE06's, DD-r²SCAN's, HISS's and r²SCAN's rest on an extended curve."}, {"member": "C_i", "note": "+1 is never the stable charge. Its own record has further notes. HSE06's is over 2.5. r²SCAN's rests on an extended curve."}, {"member": "N_i", "note": "Its own record has further notes. HSE06's is over 2.5. r²SCAN's rests on an extended curve."}, {"member": "O_i", "note": "Its own record has further notes. HSE06's is over 2.5."}, {"member": "Na_i", "note": "0 is never the stable charge. Its own record has further notes. HSE06's, DD-r²SCAN's, HISS's and r²SCAN's rest on an extended curve."}, {"member": "K_i", "note": "0 is never the stable charge. Its own record has further notes. HSE06's, DD-r²SCAN's, HISS's and r²SCAN's rest on an extended curve."}, {"member": "Cu_i", "note": "0 is never the stable charge. Its own record has further notes. HSE06's, DD-r²SCAN's, HISS's and r²SCAN's rest on an extended curve.", "HSE06": 0.05, "DD-r²SCAN": 0.04, "HISS": 0.01, "r²SCAN": 0.08}, {"member": "Ag_i", "note": "0 is never the stable charge. Its own record has further notes. HSE06's, DD-r²SCAN's, HISS's and r²SCAN's rest on an extended curve.", "HSE06": 0.07, "r²SCAN": 0.01}, {"member": "Ir_i", "note": "Its own record has further notes. HISS's rests on an extended curve."}, {"member": "Pt_i", "note": "Its own record has further notes. HSE06's is over 2.5."}, {"member": "Au_i", "note": "0 is never the stable charge. Its own record has further notes. HSE06's, DD-r²SCAN's, HISS's and r²SCAN's rest on an extended curve.", "r²SCAN": 0.04}]}, {"quantity": "the classical barrier to capturing a hole, in eV, where the level is in the gap and the curves give one under 2.5", "methods_and_checks": ["DFT, in supercells of 120 to 224 sites, with the screened hybrid HSE06, r²SCAN with 1/ε∞ of exact exchange (DD-r²SCAN), the middle-range hybrid HISS and plain r²SCAN. Each has its own band edges and its own curves, along the line between the two charges' minima. A small v is a vacancy. These missed their lab check: half of 16 in HSE06 were 0.12 to 2.3 eV where the measured activation energy is under 0.09, so a high one doesn't show that the real capture is slow."], "members": [{"member": "H_i", "note": "0 is never the stable charge. Its own record has further notes.", "HSE06": 0.04, "r²SCAN": 0.04}, {"member": "Li_i", "note": "0 is never the stable charge. Its own record has further notes. HSE06's is over 2.5."}, {"member": "C_i", "note": "+1 is never the stable charge. Its own record has further notes."}, {"member": "N_i", "note": "Its own record has further notes.", "r²SCAN": 0.01}, {"member": "O_i", "note": "Its own record has further notes. HSE06's and r²SCAN's rest on an extended curve.", "HSE06": 0.05, "HISS": 0.0}, {"member": "Na_i", "note": "0 is never the stable charge. Its own record has further notes. HSE06's is over 2.5."}, {"member": "K_i", "note": "0 is never the stable charge. Its own record has further notes. HSE06's is over 2.5."}, {"member": "Cu_i", "note": "0 is never the stable charge. Its own record has further notes. HSE06's is over 2.5."}, {"member": "Ag_i", "note": "0 is never the stable charge. Its own record has further notes. HSE06's is over 2.5."}, {"member": "Ir_i", "note": "Its own record has further notes. HSE06's rests on an extended curve."}, {"member": "Pt_i", "note": "Its own record has further notes."}, {"member": "Au_i", "note": "0 is never the stable charge. Its own record has further notes. HSE06's is over 2.5."}]}]}